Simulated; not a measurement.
{"formula": "LaAlH6", "space_group": "R-3m", "property": "effective masses", "method": {"name": "r²SCAN without spin–orbit coupling or phonons, as the bare bands' conductivity masses, averaged over each edge's carriers at 300 K", "program": "The DFT code and BoltzTraP2 26.3.1", "known_error": "In our tests against HSE06 with spin–orbit coupling, r²SCAN's mean masses were 8% off for the electrons of 12 semiconductors and 13% off for the holes of nine, which were mostly too light."}, "notes": ["A carrier's mass is the harmonic mean over directions.", "The distance to the next band is the least at one k-point, among the states within 0.1 eV of the edge.", "Coordinates of k are in the reciprocal axes of the conventional cell.", "The remaining notes are on the crystal's structure and ground state.", "The gap in r²SCAN is typically 20 to 30% too narrow, by our tests."], "values": {"electron_mass_mₑ": 0.43, "electron_masses_by_direction_mₑ": {"in the ab plane": 0.34, "along c": 0.99}, "electron_density_of_states_mass_mₑ": 0.59, "effective_density_of_conduction_states_at_300_K_per_cm3": 1.1e+19, "conduction_bottom_at": "Γ", "distance_to_the_next_conduction_band_eV": 0.82, "hole_mass_mₑ": 0.94, "hole_masses_by_direction_mₑ": {"in the ab plane": 0.88, "along c": 1.1}, "hole_density_of_states_mass_mₑ": 2.5, "effective_density_of_valence_states_at_300_K_per_cm3": 1e+20, "valence_top_at": "zone-boundary point k = (0.5, 0, 0.5)", "distance_to_the_next_valence_band_eV": 0.3}, "structure": {"cell": {"a": 6.522, "c": 6.298}, "sites": [["La", "3a", 0, 0, 0], ["Al", "3b", 0, 0, 0.5], ["H", "18h", 0.1175, 0.8825, 0.6741]], "relaxed_in": "r²SCAN", "starting_structure": "a calculated one from the Materials Project"}, "ground_state": {"method": "r²SCAN", "program": "dft", "energy_above_hull_meV_per_atom": 0, "magnetic_order": "none"}, "run_times": {"this_property": ["r²SCAN single point with band energies, 5 runs (8 atoms, 128 k-points): from 5 s (bands at 94 k-points) to 9 s (bands at 297 k-points) on 4 vCPUs (AMD EPYC), summing to 38 s.", "BoltzTraP2, band interpolation and Boltzmann transport (8 atoms, 3 bands, 614 irreducible k-points): 8 s on 4 vCPUs (Intel Xeon).", "Together these used 3.1 vCPU-minutes."]}}